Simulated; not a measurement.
{"formula": "CaZnOS", "space_group": "P6_3mc", "property": "point defect", "of": {"defect": "S on O's site"}, "method": {"name": "HSE06 supercell at one k-point, with the atoms held where r²SCAN left them after a search in PBEsol, and corrected for its size", "program": "VASP 6.6.1, with our DFT code for the band gap and the permittivities, and pydefect 0.10.1 for the correction", "known_error": "This sort of defect wasn't checked systematically, but donors' levels deeper than 0.1 eV were 0.3 eV from measured ones on average, and anion vacancies' 0.5 eV; it binds localised holes less deeply than our study in r²SCAN, by up to 2 eV in the widest gaps."}, "notes": ["An electron that might trap itself beside it wasn't sought.", "The remaining notes are on the crystal's structure and ground state.", "The gap in r²SCAN is typically 20 to 30% too narrow, by our tests."], "caution": "Some of these results are doubtful; see the notes after them.", "structure": {"cell": {"a": 3.75, "c": 11.333}, "sites": [["Ca", "2b", "1/3", "2/3", 0], ["Zn", "2a", 0, 0, 0.229], ["O", "2a", 0, 0, 0.0616], ["S", "2b", "1/3", "2/3", 0.3107]], "relaxed_in": "r²SCAN", "starting_structure": "a calculated one from the Materials Project"}, "values": {"stable_charges": null, "transition_levels": null}, "ground_state": {"method": "r²SCAN", "program": "our DFT code", "energy_above_hull_meV_per_atom": 5, "magnetic_order": "none"}, "notes_on_the_results": {"notes": ["Charges from +2 to −2 were calculated, in a supercell of 56 atoms whose images lie 9.9 Å apart. There, at one mean-value k-point, away from Γ, VASP relaxed 17 defect structures with PBEsol, and then, with r²SCAN, the best at each charge that the defect held. A relaxation stops, often at its first step in the second functional, once it is predicted to gain under 4 meV more in the first or 8 meV in the second, and that gain is counted. One that runs out of steps may have up to 50 meV left. The size correction (after Kumagai and Oba) uses a static permittivity of 10.3.", "VASP then ran HSE06 on two of the defect's structures and on the perfect cell, with the atoms held. Those are the states that were stable in r²SCAN or might become so, and the hybrid hasn't tested any other charge. The valence-band top is the perfect cell's highest level, moved by r²SCAN's step from its k-point to the true top, and the gap of 4.0 eV is HSE06's by our DFT code.", "Its levels in HSE06 aren't settled, since the study in r²SCAN, with self-interaction taken out, traps a hole on it, and the hybrid binds it less than that study does, and by under 0.6 eV if at all, on a structure from that study.", "Counting from the valence-band top, the study from r²SCAN's energies, in the same gap, has (+1/0) at 0.30 eV. That study's energy at a charge of +1 isn't plain r²SCAN's, whose self-interaction tends to spread a carrier. The trapped hole's energy is taken from its orbital, as calculated in the same structure without that carrier.", "These further numbers aren't settled. By HSE06's own states, at +1 and 0, (+1/0) lies 0.02 eV inside the valence band, and the charge is 0 throughout the gap."]}, "run_times": {"this_property": ["Our DFT code, r²SCAN single point (8 atoms, 72 k-points): 8 s on 4 vCPUs (Intel Xeon Platinum 8223CL).", "Our DFT code, HSE06 single point (8 atoms, 50 k-points): 16 s on 16 vCPUs (Intel Xeon).", "Our DFT code, r²SCAN single point with band energies (8 atoms, 192 k-points, bands at 4 k-points): 11 s on 4 vCPUs (Intel Xeon).", "Our DFT code, r²SCAN DFPT Γ-point phonons, permittivity and Born charges with their ground state (8 atoms, 72 k-points, further k-points of its own for the field's response): 42 s on 4 vCPUs (AMD EPYC).", "pydefect, finite-size charge corrections, 18 runs: 2 to 6 s each on 4 vCPUs, summing to 52 s.", "Its runs, timed or not, include those on the perfect crystal, and the semilocal search for the defect's structures."]}}